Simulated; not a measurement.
{"material": "amorphous Co₅₈B₂₄Si₁₈", "nominal_atomic_percent": {"B": 24.0, "Co": 58.0, "Si": 18.0}, "how_its_cells_were_made": "The learned potential PET-OMat-S 1.0 cooled 4 melts of about 100 atoms (starting temperature 2400 to 2700 K) at 66 to 76 K/ps, with its pressure corrected to DFT's, to 45% of their starting temperature, and then to 300 K in a few ps. VASP, in r²SCAN at one k-point, with collinear spin from a ferromagnetic start, then relaxed each glass's atoms and volume at 0 K. So fast a quench leaves more disorder than a real glass has, and the composition may really crystallise or unmix.", "cell": "Number 1 of 4. One cell's values scatter about the glass's.", "atoms_in_the_cell": {"B": 24, "Co": 58, "Si": 18}, "structure": {"method": "A learned potential's quench, relaxed in r²SCAN by VASP.", "cubic_cell_side_angstrom": 9.849, "positions_angstrom": {"B": [[0.42, 5.02, 3.15], [0.04, 6.83, 7.83], [6.97, 4.59, 6.57], [0.18, 2.61, 8.3], [4.33, 8.94, 7.41], [6.92, 5.76, 2.13], [0.14, 8.61, 3.12], [4.85, 2.12, 4.89], [8.07, 5.26, 0.75], [2.66, 1.42, 6.84], [1.62, 7.73, 5.82], [7.24, 0.7, 6.86], [9.55, 9.5, 8.88], [2.04, 2.73, 4.56], [1.13, 9.05, 9.79], [5.54, 3.52, 9.02], [7.81, 8.44, 1.41], [1.9, 2.04, 8.34], [4.94, 0.25, 4.73], [7.07, 2.69, 9.09], [6.21, 9.71, 3.48], [9.72, 7.3, 6.04], [1.07, 1.31, 5.27], [7.98, 9.59, 5.49]], "Co": [[2.75, 9.26, 6.2], [7.1, 4.81, 8.72], [0.31, 5.29, 1.1], [8.69, 8.69, 7.22], [4.93, 4.57, 7.41], [5.9, 0.81, 8.64], [3.53, 7.0, 7.36], [0.74, 6.94, 4.1], [8.38, 6.05, 6.92], [8.67, 3.6, 7.08], [9.5, 9.43, 1.32], [8.82, 6.94, 2.35], [5.64, 4.81, 0.86], [8.82, 3.25, 0.12], [6.42, 2.67, 7.14], [0.83, 0.74, 3.32], [5.06, 1.47, 2.94], [6.66, 1.23, 4.98], [1.6, 3.64, 9.52], [7.62, 9.12, 9.41], [1.84, 3.8, 2.2], [4.32, 8.98, 3.12], [3.08, 1.04, 4.52], [5.75, 3.95, 5.08], [3.2, 5.76, 0.9], [1.83, 4.66, 4.66], [5.07, 8.39, 9.14], [1.3, 8.27, 7.85], [3.87, 2.52, 8.48], [8.39, 4.36, 2.59], [6.56, 7.68, 2.85], [3.81, 3.45, 3.62], [0.2, 9.14, 5.16], [4.92, 5.69, 3.18], [8.18, 9.53, 3.41], [8.43, 1.37, 8.26], [9.36, 7.48, 9.64], [6.0, 6.35, 6.27], [0.15, 3.03, 4.03], [6.17, 9.69, 1.45], [4.64, 0.94, 6.59], [1.57, 6.15, 9.02], [7.93, 7.62, 5.05], [2.98, 0.16, 8.6], [1.28, 7.43, 1.57], [1.27, 5.9, 6.52], [9.22, 5.15, 4.94], [8.97, 1.47, 5.76], [2.31, 9.65, 1.38], [6.89, 6.91, 0.47], [3.51, 3.1, 6.01], [7.69, 1.99, 2.74], [1.15, 3.07, 6.57], [0.8, 0.67, 7.27], [5.68, 2.32, 0.76], [6.2, 8.89, 6.59], [0.67, 1.26, 9.72], [3.18, 7.13, 4.77]], "Si": [[4.23, 0.57, 0.61], [0.07, 2.3, 1.85], [2.16, 8.79, 3.59], [6.04, 3.64, 2.78], [7.88, 3.25, 4.82], [2.72, 4.57, 7.78], [3.69, 3.56, 0.75], [5.35, 7.82, 4.75], [6.98, 7.35, 8.1], [4.9, 6.1, 9.03], [7.07, 5.7, 4.23], [4.8, 7.32, 1.46], [3.97, 5.25, 5.45], [7.83, 1.21, 0.62], [2.74, 1.74, 2.36], [2.91, 7.87, 9.65], [9.51, 4.98, 8.7], [2.55, 5.92, 2.96]]}}, "density": {"method": "The volume that VASP's r²SCAN gave after the learned potential's quench.", "known_error": "Against 31 measured amorphous metals it was 3% high on average, and its root-mean-square error in a change was 9%.", "g_per_cm3": 7.27}}